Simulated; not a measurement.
{"formula": "Cu2HfSe3", "space_group": "C2/m", "property": "point defect", "of": {"defect": "interstitial Hf"}, "method": {"name": "HSE06 supercell at one k-point, with the atoms held where r²SCAN left them after a search in PBEsol, and corrected for its size", "program": "VASP 6.6.1, with our DFT code for the band gap and the permittivities, and pydefect 0.10.1 for the correction"}, "notes": ["Charges from +4 to +2 were calculated, in a supercell of 48 atoms whose images lie 10.3 Å apart. There, at one mean-value k-point, away from Γ, VASP relaxed seven defect structures with PBEsol, and then, with r²SCAN, the best at each charge that the defect held. A relaxation stops, often at its first step in the second functional, once it is predicted to gain under 4 meV more in the first or 8 meV in the second, and that gain is counted. One that runs out of steps may have up to 50 meV left. The size correction (after Kumagai and Oba) uses a static permittivity of 10 to 22 by axis.", "Each charge's spin was chosen at a k-point that splits degenerate levels, and in PBEsol unless another came close there, so a higher one may be the true one. Only its likeliest places were calculated, so a lower one may have been missed. Only the nearest neighbours are listed, so longer bonds may be left out.", "The remaining notes are on the crystal's structure and ground state.", "r²SCAN puts Cu's and Ag's filled d levels too high, so such a compound's gap is typically 0.6 to 1.1 eV too narrow, and can close."], "caution": "Some of these results are doubtful; see the notes after them.", "values": {"host_band_gap_eV": 1.27, "stable_charges": null, "transition_levels": [{"charges": "+4/+3", "above_valence_band_eV": 0.56, "below_conduction_band_eV": 0.71}, {"charges": "+3/+1", "above_valence_band_eV": null, "below_conduction_band_eV": null}, {"charges": "+1/0", "above_valence_band_eV": null, "below_conduction_band_eV": null}]}, "structure": {"cell": {"a": 19.151, "b": 3.855, "c": 6.842, "beta": 96.83}, "sites": [["Cu", "4i", 0.045, 0, 0.1596], ["Cu", "4i", 0.2906, 0, 0.5587], ["Hf", "4i", 0.3524, 0, 0.9525], ["Se", "4i", 0.0848, 0, 0.8328], ["Se", "4i", 0.2459, 0, 0.2153], ["Se", "4i", 0.4161, 0, 0.6451]], "relaxed_in": "r²SCAN", "starting_structure": "a calculated one, made by putting other elements into a structure from the Materials Project or the Crystallography Open Database and relaxing it with the learned potential PET-OMat"}, "ground_state": {"method": "r²SCAN", "program": "our DFT code", "energy_above_hull_meV_per_atom": 0, "magnetic_order": "none"}, "notes_on_the_results": {"notes": ["VASP then ran HSE06 on three of the defect's structures and on the perfect cell, with the atoms held. Those are the states that were stable in r²SCAN or might become so, with any other spin that lay lowest in PBEsol but that neither of the two could hold, and the hybrid hasn't tested any other charge. The valence-band top is the perfect cell's highest level, moved by r²SCAN's step from its k-point to the true top, and the gap of 1.3 eV is HSE06's by our DFT code. These values leave out spin–orbit coupling, which narrows the ground state's gap by 0.04 eV.", "The study in r²SCAN has these doubts. No charge more negative than +1 was calculated. The defect may rearrange again to take more carriers, so which of those are stable isn't known. The hybrid ran only on its structures, so a level beside a charge of 0 isn't settled here either.", "A carrier that is widely spread in r²SCAN isn't shown to be localised in the hybrid. In so small a cell its exchange with itself and the size correction then make its level too deep, so that isn't settled.", "As the Fermi level rises through the gap, the defect's charge seems to go from +4 to +3, then +1, then 0. (+4/+3) lies 0.56 eV above the valence-band top and 0.71 eV below the conduction-band bottom. (+3/+1) isn't settled, and came out 1.13 eV above the valence-band top and 0.14 eV below the conduction-band bottom. It takes more than one electron at once, but there the charge +2 lies 0.09 eV higher, so near that a negative U isn't shown. (+1/0) is shallow: no supercell had that charge, and a hydrogen-like model with a calculated band mass of 0.8 free-electron masses binds it by roughly 0.057 eV. No negative state was found to be stable in the gap.", "Counting from the valence-band top, the study from r²SCAN's energies, in the same gap, has (+4/+3) at 0.72 eV; (+3/+1) at 1.10 eV; (+1/0) shallow, about 0.057 eV from the conduction-band bottom by a hydrogen-like model. Not all of that study's levels are settled.", "At a charge of +4, it has 6 Se at 2.67 to 2.74 Å and 2 Cu at 2.74 Å. At a charge of +3, with one unpaired electron and 61% of the atoms' spin on one Hf, it has 6 Se at 2.68 to 2.74 Å and 2 Cu at 2.76 Å. At a charge of +2, it has 6 Se at 2.68 to 2.76 Å and 2 Cu at 2.73 Å.", "Where Hf has a partly filled d or f shell, its levels are less sure, since its structures and spins come from semilocal functionals, and a hybrid too can misplace such a shell. No run was made at a charge of +1 and 0, so a deeper state there isn't ruled out. No run was made at a negative charge, since the search stops where PBEsol shows no level of the defect's own for more electrons, so such a state isn't ruled out."], "on_the_method": {"known_error": "This sort of defect wasn't checked systematically, but donors' levels deeper than 0.1 eV were 0.3 eV from measured ones on average, and anion vacancies' 0.5 eV."}}, "run_times": {"this_property": ["Our DFT code, r²SCAN single point (12 atoms, 36 k-points): 31 s on 4 vCPUs (Intel Xeon).", "Our DFT code, HSE06 single point with band energies (12 atoms, 64 k-points, bands at 3 k-points): 5.1 min on 16 vCPUs (Intel Xeon).", "Our DFT code, r²SCAN single point with band energies (12 atoms, 100 k-points, bands at 4 k-points): 23 s on 4 vCPUs (Intel Xeon).", "Our DFT code, r²SCAN DFPT Γ-point phonons, permittivity and Born charges with their ground state (12 atoms, 135 k-points, 600-point k-mesh for the density and further k-points of its own for the field's response): 11 min on 16 vCPUs (Intel Xeon).", "pydefect, finite-size charge corrections, 13 runs: 1 to 3 s each on 4 vCPUs, summing to 25 s.", "Its runs, timed or not, include those on the perfect crystal, and the semilocal search for the defect's structures."]}}